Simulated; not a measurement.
{"formula": "BaEu2PdO5", "space_group": "P4/mbm", "property": "refractive index and optical absorption", "method": {"name": "r²SCAN by independent particles, moved to HSE06's gap, without excitons, local fields, phonons or spin–orbit coupling", "program": "dft"}, "notes": ["The remaining notes are on the crystal's structure and ground state.", "r²SCAN puts Eu's filled 4f levels too high, which narrows the gap of a compound of divalent Eu or closes it, and its volume can be 5% too small. It also binds trivalent Eu too weakly, by about 0.6 eV for each Eu atom beyond its usual error, in our test against measurement.", "Beside the open 4f shell of trivalent Ce, Eu or Yb, the gap in r²SCAN usually opens at the 4f levels, and was 4 to 8 times too narrow in our tests on five oxides.", "r²SCAN can choose the wrong magnetic order, or give one to a crystal that really has none."], "caution": "Some of these results are doubtful; see the notes after them.", "structure": {"cell": {"a": 6.651, "c": 5.909}, "sites": [["Ba", "2a", 0, 0, 0], ["Eu", "4h", 0.1752, 0.6752, 0.5], ["Pd", "2d", 0, 0.5, 0], ["O", "2b", 0, 0, 0.5], ["O", "8k", 0.358, 0.858, 0.25]], "relaxed_in": "r²SCAN", "starting_structure": "a measured one from the Crystallography Open Database"}, "values": {"refractive_index_at_589_nm": null, "onset_of_direct_absorption_at_1_per_μm_eV": null}, "ground_state": {"method": "r²SCAN", "program": "dft", "energy_above_hull_meV_per_atom": 0, "magnetic_order": "ferromagnetic", "kind_of_order_is_decided_in_this_method": false}, "notes_on_the_results": {"notes": ["The unshifted direct gap is under 0.15 eV. The dipoles grow as one over that gap, and a shift doesn't shrink them, so the absorption near the edge can be far too high. So none of the figures in these notes is given as a value.", "Optical spectrum by independent particles, in the DFT code with r²SCAN, without excitons, local fields, phonons or spin–orbit coupling. Every transition is moved up by 2.27 eV, which makes the least direct gap 2.34 eV, as in HSE06. That is also its band gap, to within 0.02 eV.", "The transition across r²SCAN's least direct gap, at Z, is weak: its Kane energy 2|p|²/m is 0.06 eV, as a mean over polarisations (0.08 across c and 0.02 along c). That is summed over the 2 transitions within about 0.03 eV of the lowest. No transition at that point up to 3.0 eV higher has a mean Kane energy of 1 eV. But absorption is strong just above that gap, from transitions at other k-points, so this one doesn't describe the edge, which is given no Kane energy.", "Averaged over polarisations, absorption reaches 1 per μm (10⁴ cm⁻¹) at 2.34 eV, which is 0.02 eV above the band gap of 2.32 eV, and 10 per μm at 2.35 eV. At 589 nm (2.10 eV) there is none.", "Some polarisation reaches 1 per μm at 2.34 eV, and at 2.42 eV all of them do, a spread of 0.08 eV.", "Up to 9 eV, the mean ε₂ has peaks of 15 at 2.6 eV, 2.0 at 5.6 eV, 5.4 at 7.3 eV and 6.3 at 8.2 eV.", "With the ions held, the mean permittivity is 6.60 in the static limit, for a long-wave index of 2.57 and a birefringence of 0.278. At 589 nm the mean refractive index is 3.26, with a birefringence of 0.890. The mean index rises by 1.2461 from 656 to 486 nm, for an Abbe number of 1.8, which doesn't count, since the crystal absorbs at or near those wavelengths.", "Sunlight (AM1.5G) offers 8.6 mA/cm² above the band gap of 2.32 eV, of which a film 500 nm thick on a mirror, with no reflection at its front, absorbs 8.4. With only the radiative loss of a perfect absorber with that gap, the film's efficiency would be 15.6%.", "The shift exceeds the gap that it corrects, so the strength of the absorption near the edge is uncertain. In a magnet one shift for all transitions is crude, and those within an ion's own shell, which colour many such crystals, are missing. Its magnetic order, with its orbitals, has less symmetry than the given structure, and so adds to any difference between polarisations. Domains, or warmth, would average that part out. r²SCAN misplaces the f levels of Eu, so the transitions from or to them are unreliable.", "The order of its spins splits polarisations that the given structure makes alike, so the spread of the onsets is unsure, and the birefringence may owe something to that order.", "The remaining notes are on the crystal's structure and ground state.", "Its Eu has a moment of about 6 μB, which marks it as trivalent, or nearly so. The real trivalent ion has no moment in its ground state, since its orbital moment, which is left out here, cancels its spin. r²SCAN also puts its one empty majority-spin 4f level at or just above the Fermi level, which closes any real gap or makes it far too narrow.", "The magnetic order is undecided, since an order that lay near or below parallel spins in rougher runs has no final run on this structure.", "A distortion to a lower symmetry shifts atoms by up to 0.03 Å, which is averaged out in the structure that is given."], "on_the_method": {"known_error": "Our tests don't cover a spectrum that fails its checks."}}, "run_times": {"this_property": ["HSE06 single point with band energies (18 atoms, 36 k-points, bands at 10 k-points, spin-polarised): 81 s on 16 vCPUs (AMD EPYC).", "r²SCAN single point with independent-particle optics, 2 runs (18 atoms, 360 k-points, spin-polarised): 3.0 min (1 k-point for the optics, 90 empty bands) and 21 min (124 empty bands) on 16 vCPUs (AMD EPYC).", "Together these used 6.7 vCPU-hours."]}}